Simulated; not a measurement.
{"formula": "As2Se2S", "space_group": "C2/m", "property": "point defect", "of": {"defect": "interstitial H"}, "method": {"name": "HSE06 supercell at one k-point, with the atoms held where r²SCAN+rVV10 left them after a search in PBEsol, and corrected for its size", "program": "VASP 6.6.1, with our DFT code for the band gap and the permittivities, and pydefect 0.10.1 for the correction", "known_error": "Hydrogen's levels were 0.09 eV from measured ones on average in eight semiconductors."}, "notes": ["Charges from +1 to −1 were calculated, in a supercell of 50 atoms whose images lie 9.5 Å apart. There, at one mean-value k-point, away from Γ, VASP relaxed eleven defect structures with PBEsol, and then, with r²SCAN+rVV10, the best at each charge that the defect held. A relaxation stops, often at its first step in the second functional, once it is predicted to gain under 4 meV more in the first or 8 meV in the second, and that gain is counted. One that runs out of steps may have up to 50 meV left. The size correction (after Kumagai and Oba) uses a static permittivity of 11 to 180 by axis.", "Only its likeliest places were calculated, so a lower one may have been missed. Only the nearest neighbours are listed, so longer bonds may be left out."], "caution": "The crystal's structure or ground state is in some doubt; see the notes after the results.", "values": {"host_band_gap_eV": 1.11, "stable_charges": [1, -1], "transition_levels": [{"charges": "+1/-1", "above_valence_band_eV": 0.97, "below_conduction_band_eV": 0.14}]}, "structure": {"cell": {"a": 13.73, "b": 3.672, "c": 9.455, "beta": 95.85}, "sites": [["As", "4i", 0.1076, 0, 0.4223], ["As", "4i", 0.2938, 0, 0.8689], ["Se", "4i", 0.2672, 0, 0.3302], ["Se", "4i", 0.4758, 0, 0.7204], ["S", "4i", 0.1431, 0, 0.9568]], "relaxed_in": "r²SCAN+rVV10", "starting_structure": "a calculated one, made by putting other elements into a structure from the Materials Project or the Crystallography Open Database and relaxing it with the learned potential PET-OMat"}, "ground_state": {"method": "r²SCAN+rVV10", "program": "our DFT code", "energy_above_hull_meV_per_atom": 36, "magnetic_order": "none"}, "notes_on_the_results": {"notes": ["VASP then ran HSE06 on three of the defect's structures and on the perfect cell, with the atoms held. Those are the states that were stable in r²SCAN or might become so, and the hybrid hasn't tested any other charge. The valence-band top is the perfect cell's highest level, moved by r²SCAN's step from its k-point to the true top, and the gap of 1.1 eV is HSE06's by our DFT code.", "As the Fermi level rises through the gap, the defect's charge goes from +1 to −1. (+1/−1) lies 0.97 eV above the valence-band top and 0.14 eV below the conduction-band bottom. It takes more than one electron at once (negative U), and there the charge 0 lies 0.14 eV higher by a hydrogen-like estimate.", "Counting from the valence-band top, the study from r²SCAN+rVV10's energies, in the same gap, has (+1/−1) at 0.84 eV.", "At a charge of +1, it has 1 S at 1.37 Å. At a charge of −1, it has 2 As at 1.63 to 1.83 Å.", "The remaining notes are on the crystal's structure and ground state.", "Another structure of this formula, one from our own calculations in space group P1, whose strongest bonds, judged by their lengths, form layers, lies 34 meV per atom below the crystal.", "At its size, the gap in r²SCAN+rVV10 is typically 20 to 40% too narrow, by our tests, and can be under half the real one."]}, "run_times": {"this_property": ["Our DFT code, r²SCAN single point, 2 runs (10 atoms): 9 s (40 k-points) and 16 s (160 k-points) on 4 vCPUs (AMD EPYC).", "Our DFT code, r²SCAN single point with band energies (10 atoms, 108 k-points, bands at 159 k-points): 14 s on 16 vCPUs (AMD EPYC).", "Our DFT code, r²SCAN single point with band energies, 4 runs (10 atoms): from 14 s (108 k-points, bands at 20 k-points) to 19 s (96 k-points, bands at 4 k-points) on 4 vCPUs (AMD EPYC), summing to 66 s.", "Our DFT code, HSE06 single point with band energies (10 atoms, 81 k-points, bands at 10 k-points): 3.9 min on 16 vCPUs (AMD EPYC).", "Our DFT code, r²SCAN DFPT Γ-point phonons, permittivity and Born charges with their ground state (10 atoms, 108 k-points, 525-point k-mesh for the density and further k-points of its own for the field's response): 4.3 min on 16 vCPUs (AMD EPYC).", "Our DFT code, r²SCAN DFPT Γ-point phonons with their ground state (10 atoms, 432 k-points): 2.0 min on 16 vCPUs (AMD EPYC).", "pydefect, finite-size charge corrections, 13 runs: 2 to 4 s each on 4 vCPUs, summing to 41 s.", "Its runs, timed or not, include those on the perfect crystal, and the semilocal search for the defect's structures."]}}